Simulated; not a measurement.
{"formula": "MnHfSe4", "space_group": "P2/m", "property": "lattice thermal conductivity", "of": {"temperature_K": 600}, "method": {"name": "the phonons' Boltzmann equation with three-phonon, four-phonon and isotope scattering but none by electrons or spins, and wave-like tunnelling between branches, on forces from r²SCAN+rVV10", "program": "The DFT code, phono3py 4.13 and FourPhonon 1.3, with our own scripts for the force constants", "known_error": "In our test of r²SCAN+rVV10 near 300 K on 14 crystals of layers or chains, and none of molecules, it was typically a factor of 1.4 from the measured value, and mostly too high. None of those was a metal or a magnet, or held hydrogen."}, "notes": ["The crystal is taken as perfectly ordered, and any mixing of its elements on one kind of site, as in a solid solution, would usually lower the conductivity, and greatly if their masses differ widely.", "The conductivity is a mean over directions, for the perfect lattice as it is at 0 K, whether or not that survives to this temperature.", "The force constants were fitted to the forces in 118 randomly displaced supercells, without the long-range forces of Born charges, which need a gap.", "Across weak bonds the value is the least sure: in three layered crystals, other random supercells moved it by 11 to 24%, and the ratio of the best direction to the worst by up to 37%.", "The forces are those of the antiferromagnetic state that was calculated, at 0 K. Heat that the spins carry is left out, and so is their scattering of phonons. That scattering would lower the lattice's part, above all where the spins are disordered.", "The strongest bonds set the cubic forces' share, which says little of a loosely held atom.", "The carriers' medians are weighted by the heat that each mode carries, and that of the free path needn't be the product of the other two. These medians follow whichever modes still carry the heat, so more scattering can raise them.", "The carriers' speed along a direction is only its part that way, and the figures that name no direction are of the mean.", "Branches are counted from the lowest at each wavevector.", "The phonons' mesh has 2,057 wavevectors, and a listed mode's share of the heat is that of all its equivalent wavevectors together. The modes nearest Γ also stand for the longer waves that the mesh misses, so their shares, and those of the lowest frequencies, depend on the mesh.", "Tunnelling between branches is in the conductivity, and is left out of the shares of the heat and of the medians.", "An element's sites are numbered in the order in which the structure lists them.", "The heat capacity and the diffusivity too are the vibrations' alone.", "The supercells' electrons are smeared by 0.2 eV, which weakens any anomaly that comes from the Fermi surface.", "Wavevectors q are in the reciprocal axes of the conventional cell.", "The values leave out spin–orbit coupling.", "The remaining notes are on the crystal's structure and ground state.", "r²SCAN+rVV10 can give a metal moments that are too large, or that the real one lacks, and can choose the wrong order."], "caution": "Some of these results are doubtful; see the notes after them.", "structure": {"cell": {"a": 6.256, "b": 3.669, "c": 6.072, "beta": 90.54}, "sites": [["Mn", "1a", 0, 0, 0], ["Hf", "1e", 0.5, 0.5, 0], ["Se", "2m", 0.3185, 0, 0.7443], ["Se", "2n", 0.1489, 0.5, 0.2397]], "relaxed_in": "r²SCAN+rVV10", "starting_structure": "a calculated one from the Alexandria database"}, "values": {"conductivity_W_per_m_K": 2.4, "conductivity_by_axis_W_per_m_K": {"a": 2.5, "b": 4.2, "c": 0.58}, "isotopically_pure_conductivity_W_per_m_K": 2.4, "conductivity_in_100_nm_grains_W_per_m_K": 1.8, "conductivity_by_axis_within_one_100_nm_grain_W_per_m_K": {"a": 1.8, "b": 3.3, "c": 0.38}, "frequency_below_which_heat_is_carried_in_100_nm_grains_cm-1": {"50%": 45, "90%": 109}, "percent_of_heat_by_the_lowest_three_branches_in_100_nm_grains": 79, "lattice_thermal_diffusivity_mm2_per_s": 1.4, "isochoric_heat_capacity_MJ_per_m3_K": 1.76, "heat_carriers": {"median_free_path_nm": 26, "median_speed_km_per_s": 2.1, "median_lifetime_ps": 11, "percent_of_heat_capacity_that_carries_half_the_heat": 1.4}, "heat_carriers_along_the_best_direction": {"median_speed_km_per_s": 1.8, "median_lifetime_ps": 7.8, "percent_of_heat_capacity_that_carries_half_the_heat": 1.1}, "heat_carriers_along_the_worst_direction": {"median_speed_km_per_s": 1.2, "median_lifetime_ps": 30, "percent_of_heat_capacity_that_carries_half_the_heat": 0.12}, "frequency_below_which_heat_is_carried_cm-1": {"50%": 39, "90%": 95}, "percent_of_heat_by_frequency_cm-1": {"0 to 20": 18, "20 to 40": 33, "40 to 60": 23, "60 to 80": 11, "80 to 100": 5, "100 to 120": 3, "120 to 140": 1, "140 to 160": 2, "over 160": 4}, "percent_of_heat_by_branch": {"1": 19, "2": 23, "3": 42, "4": 4, "5": 3, "6": 2, "7 to 18": 6}, "modes_that_carry_the_most_heat": [{"branch": 3, "at": "q = (1/11, 0, 0)", "equivalent_wavevectors": 2, "frequency_cm-1": 19, "speed_km_per_s": 3.9, "lifetime_ps": 56, "percent_of_heat": 1.9}, {"branch": 3, "at": "q = (0, 1/17, 1/11)", "equivalent_wavevectors": 4, "frequency_cm-1": 24, "speed_km_per_s": 3.9, "lifetime_ps": 27, "percent_of_heat": 1.8}, {"branch": 3, "at": "q = (1/11, 0, 1/11)", "equivalent_wavevectors": 2, "frequency_cm-1": 20, "speed_km_per_s": 3.5, "lifetime_ps": 65, "percent_of_heat": 1.6}, {"branch": 3, "at": "q = (1/11, 1/17, 0)", "equivalent_wavevectors": 4, "frequency_cm-1": 28, "speed_km_per_s": 3.8, "lifetime_ps": 26, "percent_of_heat": 1.6}, {"branch": 3, "at": "q = (0, 1/17, 0)", "equivalent_wavevectors": 2, "frequency_cm-1": 23, "speed_km_per_s": 4.1, "lifetime_ps": 33, "percent_of_heat": 1.5}, {"branch": 3, "at": "q = (1/11, 1/17, −1/11)", "equivalent_wavevectors": 4, "frequency_cm-1": 28, "speed_km_per_s": 3.6, "lifetime_ps": 28, "percent_of_heat": 1.4}, {"branch": 3, "at": "q = (1/11, 1/17, 1/11)", "equivalent_wavevectors": 4, "frequency_cm-1": 30, "speed_km_per_s": 3.6, "lifetime_ps": 21, "percent_of_heat": 1.0}, {"branch": 2, "at": "q = (0, 1/17, 1/11)", "equivalent_wavevectors": 4, "frequency_cm-1": 14, "speed_km_per_s": 2.2, "lifetime_ps": 45, "percent_of_heat": 1.0}], "heat_capacity_weighted_anharmonic_linewidth_percent_of_frequency": 4.1, "cubic_forces_at_classical_thermal_displacements_percent_of_harmonic": 27, "four_phonon_percent_of_heat_carrying_phonons_scattering": 13, "tunnelling_percent_of_conductivity": 5}, "ground_state": {"method": "r²SCAN+rVV10", "program": "dft", "energy_above_hull_meV_per_atom": 55, "magnetic_order": "antiferromagnetic", "kind_of_order_is_decided_in_this_method": false}, "notes_on_the_results": {"notes": ["In r²SCAN+rVV10 the crystal has no gap, or one of under 0.1 eV. Heat that electrons carry, which is most of a good metal's, is left out, and so is their scattering of phonons. In our test, InAs, InSb and black phosphorus, whose calculated gaps are under 0.1 eV, came within 13% of their measured conductivities. Cu, TiC and θ-TaN came within 15% of the lattice's part in published calculations that have that scattering, but W was 4 times as high. Al was about 2 to 3.5 times as high as published even without it. TiN, HfN, TaC and NbC, which were checked for their high values, were 4 to 9 times as high as published lattice parts.", "The conductivity would be 17% higher without four-phonon scattering, and 5% lower in the relaxation-time approximation.", "Our own correction for the longest sound waves, which phono3py's mesh samples poorly, gives 8% of the conductivity.", "The grains' walls are taken to scatter every phonon. The conductivity in grains includes 0.11 W/(m K) of tunnelling, which was calculated again with the walls' scattering added to the modes' widths. The values by axis within one grain include tunnelling.", "Tunnelling isn't calculated again for the mean values without four-phonon scattering and with one isotope of each element, but is held at 0.11 W/(m K).", "By the fitted force constants, the lowest optical mode at Γ is 72 cm⁻¹, moving the atoms mostly along b, with 52% of its kinetic energy on Hf, 37% on Se (37% on Se2) and 11% on Mn; and the lowest mode of the waves that double the cell, at q = (0, 0, 1/2), is 20 cm⁻¹, moving the atoms mostly along a, with 56% of its kinetic energy on Se (29% on Se2 and 28% on Se1), 34% on Hf and 10% on Mn. Under 40 cm⁻¹ the fit can be off by tens of cm⁻¹, and can hide a weak instability. A mode can be low because its atoms are heavy, so these shares needn't show which atom is held most loosely.", "At 600 K its phonons are strongly damped. Heat then also shifts their frequencies, which is left out, and can change the value by a third or more.", "A separate calculation of its harmonic spectrum, by frozen waves, found no imaginary mode at its own wavevectors.", "The remaining notes are on the crystal's structure and ground state.", "The magnetic order is undecided, since the lowest states are too close to rank with confidence.", "The ground state's bands, in r²SCAN+rVV10, touch or overlap only slightly, and that functional can close a real gap.", "Spin–orbit coupling takes the ground state's density of states at the Fermi level from 0.04 to 0.16 per eV per atom."]}, "run_times": {"this_property": ["Drawing of randomly displaced supercells: 1 s on 4 vCPUs (AMD EPYC).", "r²SCAN+rVV10 single point, 122 runs (spin-polarised): from 46 s (36 atoms, 28 k-points) to 2.9 min (60 atoms, 36 k-points) on 16 vCPUs (AMD EPYC), summing to 2.8 h.", "phono3py and FourPhonon, phonon Boltzmann transport with three-phonon scattering and randomly sampled four-phonon processes, after a fit of force constants to given forces (6 atoms, 2,057 three-phonon q-points): 7.5 min on 16 vCPUs (AMD EPYC).", "Together these used 47 vCPU-hours."]}}